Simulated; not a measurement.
{"material": "amorphous Si₆₁B₃₃H₆ at 2.066 g/cm³", "nominal_atomic_percent": {"B": 33.0, "H": 6.0, "Si": 61.0}, "how_its_cells_were_made": "Learned potentials (NEPs) cooled 6 melts of about 104 atoms (starting temperature 2300 to 2800 K) at 5 to 6.1 K/ps, at the stated density. Of several coolings of each, the amorphous one of lowest energy was annealed by the learned potential PET-MAD. The amorphous ones were 6 from NEP89. VASP, in r²SCAN+rVV10 without spin, then relaxed each glass's atoms at 0 K. Springs hindered gas molecules from forming while it was hot, and where there is Si they also hinder any O from bonding to C or H. The density is an input. So fast a quench leaves far more dangling bonds than a real film has, and the composition may really crystallise or unmix.", "cell": "Number 2 of 6. One cell's values scatter about the glass's.", "atoms_in_the_cell": {"B": 34, "H": 6, "Si": 63}, "structure": {"method": "A learned potential's quench, last relaxed in r²SCAN+rVV10 by our DFT code.", "cubic_cell_side_angstrom": 11.987, "positions_angstrom": {"B": [[11.04, 4.94, 3.73], [2.52, 11.86, 6.79], [10.87, 5.98, 5.1], [1.81, 6.88, 3.45], [2.15, 2.33, 9.59], [5.12, 5.91, 1.69], [9.4, 5.18, 3.7], [11.33, 11.37, 5.58], [11.0, 3.53, 10.04], [0.41, 5.93, 6.1], [1.57, 2.86, 11.14], [0.91, 1.37, 10.42], [2.93, 10.65, 5.51], [4.39, 9.84, 5.74], [4.5, 7.44, 1.46], [0.93, 5.56, 2.58], [11.59, 2.97, 8.38], [11.85, 1.03, 5.64], [1.47, 4.62, 5.32], [1.37, 3.28, 8.32], [2.18, 5.19, 3.78], [1.62, 1.33, 5.92], [0.43, 4.19, 10.98], [2.68, 0.29, 5.02], [0.72, 1.67, 8.76], [1.73, 6.29, 5.03], [0.23, 4.48, 9.13], [1.12, 0.77, 4.35], [1.82, 4.06, 9.84], [1.95, 11.12, 3.96], [11.29, 1.81, 9.77], [11.85, 2.5, 11.32], [0.63, 4.16, 3.66], [11.72, 4.42, 5.31]], "H": [[10.42, 1.0, 9.71], [2.73, 4.83, 9.87], [8.7, 0.81, 0.42], [2.27, 2.86, 0.1], [9.84, 6.23, 5.65], [8.76, 10.3, 9.03]], "Si": [[6.49, 9.03, 8.19], [0.24, 11.16, 0.93], [8.3, 6.8, 3.19], [9.81, 9.26, 9.27], [4.12, 4.78, 3.22], [5.71, 10.92, 7.02], [4.51, 1.18, 0.17], [4.53, 4.06, 0.98], [6.85, 7.5, 4.94], [3.11, 8.31, 9.16], [5.56, 9.14, 0.77], [4.58, 6.79, 10.16], [9.04, 3.89, 10.1], [1.07, 11.36, 10.71], [5.83, 5.43, 8.6], [10.73, 9.39, 1.26], [7.44, 2.09, 2.85], [7.2, 5.81, 1.26], [0.11, 7.49, 4.44], [3.14, 8.26, 2.68], [5.46, 3.06, 8.41], [0.99, 2.25, 2.9], [2.25, 3.19, 6.49], [5.64, 4.5, 4.95], [9.39, 10.4, 5.38], [4.41, 8.36, 7.11], [3.49, 6.02, 0.15], [4.57, 2.82, 6.17], [6.21, 8.44, 10.55], [4.37, 1.21, 4.3], [11.55, 1.56, 1.15], [8.09, 5.86, 9.25], [5.14, 8.96, 4.1], [4.01, 10.86, 0.42], [7.77, 2.94, 8.39], [2.28, 10.45, 2.08], [1.45, 10.08, 7.12], [8.2, 3.74, 0.29], [0.01, 10.04, 9.09], [5.44, 6.32, 6.44], [6.28, 2.57, 0.81], [0.85, 7.9, 9.56], [4.06, 1.74, 9.77], [10.92, 2.75, 6.37], [6.77, 10.03, 2.66], [8.28, 8.53, 6.57], [0.6, 0.31, 7.37], [3.37, 2.24, 2.27], [6.45, 0.19, 3.74], [9.06, 9.18, 3.13], [3.96, 11.87, 8.34], [3.21, 10.48, 10.17], [9.78, 8.32, 11.4], [11.88, 6.25, 8.11], [8.58, 2.37, 6.23], [0.64, 9.86, 4.94], [0.0, 7.66, 11.85], [9.23, 1.86, 1.36], [9.62, 7.22, 8.04], [7.6, 0.06, 5.8], [7.9, 3.81, 4.41], [7.85, 7.02, 11.32], [0.96, 5.62, 0.51]]}}, "density": {"method": "It's an input.", "g_per_cm3": 2.07}, "pressure": {"method": "The static pressure at that density, in r²SCAN+rVV10 by our DFT code.", "known_error": "It was within 1.5 GPa of VASP's in 19 films. It depends on the quench, and isn't a prediction of a deposited film's stress.", "gpa": -3.8}, "thermal_conductivity": {"method": "Calculated by the harmonic theory of Allen and Feldman, in r²SCAN+rVV10 without spin, by our plane-wave PAW DFT code. That relaxed the cell's atoms again at its volume, to 0.003 eV/Å, and found its force constants by perturbation theory, at 500 eV and the k-point (¼, ¼, ¼). They were interpolated to 4×4×4 wavevectors, with the long-ranged forces of the Born charges. A mode's diffusivity sums its couplings to the others by the heat flux, and we gave that sum's delta function a Gaussian's standard deviation of 1.3 meV, which is four spacings of the lower half of the modes. The modes have Bose–Einstein statistics, and the structure is frozen at every temperature. Anharmonicity, the long free paths of sound waves, any electrons' heat and a film's interfaces are left out.", "known_error": "It failed its check, and can read far too low. For 17 films of silicon nitride, silicon and carbon at room temperature, it gave a median 0.7 of the measured value, and 0.4 to 1.0 for eight in ten. It told them apart no better than one constant does. Hydrogenated silicon came out at a third of the measured value, and a bulk diamond-like carbon at under a tenth. Three carbon films read 0.8 to 1.5 at room temperature, and 0.4 to 0.9 at 100 K.", "cautions": ["Some of these results are doubtful; see the notes after them."], "at_300_k_w_per_m_k": 0.647, "along_x_y_and_z_at_300_k_w_per_m_k": [0.628, 0.628, 0.684], "by_temperature_w_per_m_k": {"100 K": 0.379, "150 K": 0.505, "200 K": 0.577, "250 K": 0.62, "300 K": 0.647, "400 K": 0.676, "500 K": 0.691, "600 K": 0.7}, "notes_on_the_results": {"cautions": ["In this cell, halving or doubling the Gaussian changes the value at 300 K by 11%.", "In this cell, halving or doubling the Gaussian changes the value at 100 K by 19%."]}}, "dielectric_response": {"method": "Perturbation theory in r²SCAN+rVV10 by our DFT code, on a shifted 2×2×2 mesh, with the ions' part from the harmonic modes at Γ. One soft mode can dominate that part in a cell.", "known_error": "These weren't checked against measurements, and defect levels in a quenched cell's gap can inflate them. In 16 cells the electronic constant was a median 7% above that of a method in VASP, and the static one 11%. In this cell, the program warned that the k-points may be too few for this response.", "electronic_dielectric_constant": 20.7, "static_dielectric_constant": 30.0, "mean_born_charges_e": {"B": -0.52, "H": -0.48, "Si": 0.33}}, "run_times": ["r²SCAN+rVV10 relaxation, perturbation theory with a field and Allen–Feldman sums in our DFT code (103 atoms): 899 s on 16 vCPUs (AMD EPYC)."]}